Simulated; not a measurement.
{"formula": "LiBaHoTe3", "space_group": "Cmcm", "property": "band gap", "method": {"name": "HSE06, without phonons or spin–orbit coupling, but for the values that name the coupling", "program": "our DFT code", "known_error": "In our tests on six semiconductors with 4f electrons in the core, HSE06's gap was narrower than the measured one, mostly an edge of absorption, by 0.35 eV on average and by up to 0.6."}, "notes": ["Real 4f levels can lie within the gap, and absorb light below it.", "Coordinates of k are in the reciprocal axes of the conventional cell.", "The remaining notes are on the crystal's structure and ground state.", "Ho is calculated as trivalent, with its 4f electrons held in the core, so their moment and levels are left out. Its PAW file is pslibrary's, regenerated with an added f projector that was set by agreement with VASP.", "The ground state's values with spin–orbit coupling are our DFT code's without it, plus the changes that VASP finds in r²SCAN, since our DFT code can't add it with our PAW files that hold 4f electrons in the core."], "caution": "The crystal's structure or ground state is in some doubt; see the notes after the results.", "structure": {"cell": {"a": 4.506, "b": 14.829, "c": 11.366}, "sites": [["Li", "4c", 0, 0.4711, 0.25], ["Ba", "4c", 0, 0.7501, 0.25], ["Ho", "4a", 0, 0, 0], ["Te", "4c", 0, 0.0728, 0.25], ["Te", "8f", 0, 0.3637, 0.0554]], "relaxed_in": "r²SCAN+rVV10", "starting_structure": "a calculated one from the Alexandria database"}, "values": {"band_gap_eV": 1.52, "gap_type": "indirect", "valence_top_at": "Γ", "conduction_bottom_at": "zone-boundary point k = (0, 1, 0)", "least_direct_gap_eV": 1.73, "least_direct_gap_at": "zone-boundary point k = (0, 1, 0)", "band_gap_with_spin_orbit_eV": 1.26, "least_direct_gap_with_spin_orbit_eV": 1.59}, "ground_state": {"method": "r²SCAN+rVV10", "program": "our DFT code", "energy_above_hull_meV_per_atom": 0, "band_gap_eV": 1.2, "band_gap_with_spin_orbit_eV": 0.94, "magnetic_order_without_4f_moments": "none"}, "notes_on_the_results": {"notes": ["The gap with spin–orbit coupling is HSE06's, less the 0.26 eV that the coupling takes from the gap in VASP's r²SCAN on this structure. That is only an estimate, and may be too wide, since VASP's band edges weren't searched for. The least direct gap with it is estimated in the same way. The coupling can't be added in our DFT code, since our PAW files with 4f electrons in the core are only scalar-relativistic.", "The remaining notes are on the crystal's structure and ground state.", "The ground state's band edges weren't searched for again with spin–orbit coupling, so its gap with that may be too wide."]}, "run_times": {"this_property": ["Our DFT code, HSE06 single point (12 atoms, 48 k-points): 84 s on 16 vCPUs (AMD EPYC)."]}}